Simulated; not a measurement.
{"formula": "Ca2GeO4", "space_group": "Pnma", "property": "point defect", "of": {"defect": "interstitial Ge"}, "method": {"name": "r²SCAN supercell at one k-point, searched from several starting structures in PBEsol, relaxed in VASP, given its energies by single points in our DFT code, corrected for its size, and set against HSE06's band edges, with VASP's changes of energy in a larger supercell of 280 atoms", "program": "VASP 6.6.1 for the supercells' structures, with our DFT code for their energies, our DFT code for the band edges and the permittivity, and pydefect 0.10.1 for the correction", "known_error": "This sort of defect wasn't checked systematically, but donors' levels deeper than 0.1 eV were 0.4 eV from measured ones on average, and anion vacancies' 0.6 eV; formation energies were 0.5 eV off for Schottky and Frenkel pairs, nearly all in halides, and a like calculation of neutral oxygen vacancies was 0.8 eV off; those tests had no larger supercell. All those tests but the oxygen vacancies' had VASP's energies for the supercells, and not our DFT code's. The cells weren't relaxed again in our DFT code, which would usually change the energies only slightly. A capture's relaxation and emission peak are more sensitive to that."}, "notes": ["Charges from +4 to 0 were calculated, in a supercell of 112 atoms whose images lie 12.5 Å apart. There, at one mean-value k-point, away from Γ, VASP relaxed 45 defect structures with PBEsol, and then, with r²SCAN, the best at each charge that the defect held. A relaxation stops, often at its first step in the second functional, once it is predicted to gain under 4 meV more in the first or 8 meV in the second, and that gain is counted. One that runs out of steps may have up to 50 meV left. The size correction (after Kumagai and Oba) uses a static permittivity of 7.6 to 8.1 by axis.", "The remaining notes are on the crystal's structure and ground state.", "The gap in r²SCAN is typically 20 to 30% too narrow, by our tests."], "caution": "Some of these results are doubtful; see the notes after them.", "structure": {"cell": {"a": 11.388, "b": 6.778, "c": 5.238}, "sites": [["Ca", "4a", 0, 0, 0], ["Ca", "4c", 0.2204, 0.25, 0.4922], ["Ge", "4c", 0.4039, 0.25, 0.9303], ["O", "4c", 0.0461, 0.25, 0.7124], ["O", "4c", 0.4072, 0.25, 0.2634], ["O", "8d", 0.1637, 0.5438, 0.2837]], "relaxed_in": "r²SCAN", "starting_structure": "a measured one from the Crystallography Open Database"}, "values": {"host_band_gap_eV": 5.46, "stable_charges": [4, 2, 1, 0], "further_charges_may_be_stable": true, "transition_levels": [{"charges": "+4/+2", "above_valence_band_eV": 1.89, "below_conduction_band_eV": 3.57}, {"charges": "+2/+1", "above_valence_band_eV": 3.36, "below_conduction_band_eV": 2.1}, {"charges": "+1/0", "above_valence_band_eV": 3.85, "below_conduction_band_eV": 1.61}], "formation_energy_with_fermi_level_at_valence_band_top_eV": {"+4": -6.73, "+3": -4.77, "+2": -2.95, "+1": 0.41, "0": 4.26}, "formation_energy_with_fermi_level_in_mid_gap_eV": 2.51, "growth_for_these_energies": {"favours_the_defect": "most", "chemical_potentials_from_elements_at_0_K_eV": {"Ge": 0.0}, "in_equilibrium_with": ["elemental Ge"]}, "opposite_growth": {"chemical_potentials_from_elements_at_0_K_eV": {"Ge": -4.55}, "in_equilibrium_with": ["O₂ gas at 1000 K and 1 bar", "solid CaO from the Materials Project"], "adds_to_formation_energy_eV": 4.55}, "unpaired_electrons": {"+4": 0, "+2": 0, "+1": 1, "0": 0}, "capture_of_a_carrier": {"charge_before": 1, "captures": "hole", "zero_phonon_line_eV": 3.36, "relaxation_energy_eV": 1.35, "mean_phonon_energy_meV": null, "huang_rhys_factor": null, "classical_barrier_to_nonradiative_capture_eV": null, "emission_peak_if_radiative_eV": 2.0, "emission_width_at_300_K_eV": 0.72}}, "ground_state": {"method": "r²SCAN", "program": "our DFT code", "energy_above_hull_meV_per_atom": 0, "magnetic_order": "none"}, "notes_on_the_results": {"notes": ["Aligned by the mean electrostatic potential, HSE06's valence-band top lies 0.79 eV below r²SCAN's, and its conduction-band bottom 0.34 eV above r²SCAN's, whose gap is 4.33 eV with the supercell's settings. Unless it is said below, a deep level stays put while those edges move, so its depth changes by that edge's shift.", "The formation energies and levels are from single points in our DFT code with r²SCAN, at the same k-point, on the structures that VASP relaxed: the perfect cell's and the defect's at charges of +4, +3, +2, +1 and 0. The elements' energies are our DFT code's too, as the chemical potentials are. The structures, the spins, the orbitals that decide which states count, the changes in the larger supercell and the relaxation that follows a capture are VASP's. So are r²SCAN's own gap and band edges above, and the energy by which the perfect crystal traps a carrier, which therefore compares only roughly with the energies here.", "With r²SCAN, VASP also relaxed the states that are stable or nearly so in a larger supercell, of 280 atoms whose images lie 16.9 Å apart, and corrected them likewise. That changed their energies by 0.00 eV at +4, −0.07 eV at +3, −0.01 eV at +2, −0.03 eV at +1 and −0.02 eV at 0. The results include those changes, while the structures, the relaxation that follows a capture and any other state's energy are the first cell's. Counting from the valence-band top, the first cell alone gave (+4/+2) at 1.90 eV; (+2/+1) at 3.37 eV; (+1/0) at 3.85 eV.", "The level (+4/+2) takes more than one electron at once, but there the charge +3 lies 0.07 eV higher, so near that a negative U isn't shown.", "At a charge of +2, it has 3 O at 1.93 to 2.05 Å. At a charge of +1, with one unpaired electron and 58% of the atoms' spin on one Ge, it has 2 O at 1.94 to 1.98 Å. At a charge of +4, it has 4 O at 1.77 to 1.80 Å, and one Ca atom has moved 1.6 Å away from it. At a charge of 0, it has 2 O at 1.88 to 2.04 Å, and 2 O atoms have moved 0.6 to 0.8 Å off their sites.", "At a charge of +1 the defect can capture a hole from the valence-band top, which frees 3.36 eV. The atoms then move, and give 1.35 eV to phonons, so the emission peaks at 2.00 eV. Of that relaxation, 0.37 eV is the correction for the cell's size, mostly for the ions' polarisation beyond it. The motion and its forces are only those within the cell. By the forces that set off that motion, the phonons' mean energy is 53 meV, and so the Huang–Rhys factor is 26. That makes the band 0.63 eV wide at half its height in the cold, and 0.72 eV at 300 K. The two states' parabolas cross 0.74 eV up, which is the classical barrier to capture without light. Any error in HSE06's gap passes into these energies. The atoms' path between the two charges isn't known, so the phonons' energy, the Huang–Rhys factor and the barrier can't be trusted. The hole is taken from its band's edge, though by this method it first traps itself in this crystal, by 0.78 eV, which would lower the zero-phonon line by as much. In our tests in GaN, this method's emission peaks were 0.15 to 0.9 eV too low.", "No run was made at a negative charge, since the search stops where PBEsol shows no level of the defect's own for more electrons, so such a state isn't ruled out.", "O₂ is taken as no richer than at 1000 K and 1 bar, and all else is at 0 K. With the Fermi level less than 1.68 eV above the valence-band top its energy is below zero, so it would form until it had pushed the Fermi level back.", "The size correction reaches 3.7 eV in the first supercell, so the energy at a charge of +4 and +3 is less sure. Each charge's spin was chosen at a k-point that splits degenerate levels, and in PBEsol unless another came close there, so a higher one may be the true one. Only its likeliest places were calculated, so a lower one may have been missed. Only the nearest neighbours are listed, so longer bonds may be left out. HSE06 often makes so wide a gap too narrow, by a few tenths of an eV or, in the widest, by over 2 eV, so levels may lie further from one edge or both than is given, and one just inside the true gap may be missed. The edges' error also passes into the formation energies of charged states, and of those with a shallow or localised carrier.", "The remaining notes are on the crystal's structure and ground state.", "Learned potentials relaxed some other structures of this formula and put them higher, and DFT didn't calculate them, so one may still be lower."]}, "run_times": {"this_property": ["Our DFT code, r²SCAN single point, 7 runs: from 15 s (28 atoms, 24 k-points) to 4.2 min (113 atoms, 1 k-point, spin-polarised, charged cell) on 4 vCPUs, summing to 18 min.", "Our DFT code, HSE06 single point with band energies (28 atoms, 18 k-points, bands at 6 k-points): 3.6 min on 16 vCPUs (AMD EPYC).", "Our DFT code, r²SCAN single point with band energies (28 atoms, 64 k-points, bands at 4 k-points): 23 s on 16 vCPUs (AMD EPYC).", "Our DFT code, r²SCAN DFPT Γ-point phonons, permittivity and Born charges with their ground state (28 atoms, 24 k-points, further k-points of its own for the field's response): 71 s on 16 vCPUs (AMD EPYC).", "pydefect, finite-size charge corrections, 44 runs: 2 to 3 s each on 4 vCPUs (AMD EPYC), summing to 2.0 min.", "Its runs, timed or not, include those on the perfect crystal, and any on an element, but not those behind its hull of competing phases."]}}